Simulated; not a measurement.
{"formula": "Ag5(AsO4)F2", "space_group": "Amm2", "property": "point defect", "of": {"defect": "O vacancy", "site_is_one_of": [["O", "4c", 0.3073, 0, 0.0715], ["O", "4e", 0.5, 0.1576, 0.7152]]}, "method": {"name": "r²SCAN supercell at one k-point, searched from several starting structures in PBEsol, corrected for its size, and set against HSE06's band edges", "program": "VASP 6.6.1, with our DFT code for the band edges and the permittivity, and pydefect 0.10.1 for the correction", "known_error": "Seven anion vacancies' levels were 0.6 eV from measured ones on average; formation energies were 0.5 eV off for Schottky and Frenkel pairs, nearly all in halides, and a like calculation of neutral oxygen vacancies was 0.8 eV off; those tests had no host whose gap r²SCAN closes."}, "notes": ["The remaining notes are on the crystal's structure and ground state.", "r²SCAN puts Cu's and Ag's filled d levels too high, so such a compound's gap is typically 0.8 to 1.5 eV too narrow, and can close."], "caution": "Some of these results are doubtful; see the notes after them.", "values": {"stable_charges": null, "transition_levels": null, "formation_energy_with_fermi_level_at_valence_band_top_eV": null, "formation_energy_with_fermi_level_in_mid_gap_eV": null}, "structure": {"cell": {"a": 6.999, "b": 8.876, "c": 5.589}, "sites": [["Ag", "2a", 0, 0, 0], ["Ag", "8f", 0.2524, 0.1676, 0.3994], ["As", "2b", 0.5, 0, 0.8868], ["O", "4c", 0.3073, 0, 0.0715], ["O", "4e", 0.5, 0.1576, 0.7152], ["F", "4d", 0, 0.1876, 0.6691]], "relaxed_in": "r²SCAN", "starting_structure": "a calculated one from the Alexandria database"}, "ground_state": {"method": "r²SCAN", "program": "our DFT code", "energy_above_hull_meV_per_atom": 24, "magnetic_order": "none"}, "notes_on_the_results": {"notes": ["Charges from +2 to 0 were calculated, in a supercell of 72 atoms whose images lie 9.5 Å apart. There, at one mean-value k-point, away from Γ, VASP relaxed three defect structures with PBEsol, and then, with r²SCAN, the best at each charge that the defect held. A relaxation stops, often at its first step in the second functional, once it is predicted to gain under 4 meV more in the first or 8 meV in the second, and that gain is counted. One that runs out of steps may have up to 50 meV left. The size correction (after Kumagai and Oba) uses a static permittivity of 9.7 to 14.7 by axis, from our DFT code's perturbation theory with r²SCAN. That functional gives this crystal a direct gap of only 0.33 eV, so the permittivity is a rough one, from a coarse k-mesh that avoids the points of high symmetry.", "The band edges are HSE06's, by our DFT code, 1.2 eV apart. Aligned by the mean electrostatic potential, HSE06's valence-band top lies 0.81 eV below r²SCAN's, and its conduction-band bottom 0.32 eV above r²SCAN's, whose gap is 0.05 eV with the supercell's settings. Unless it is said below, a deep level stays put while those edges move, so its depth changes by that edge's shift.", "The defect's levels aren't settled, since at a charge of +2 and 0 the whole cell rearranged. Started from the same rearrangement, the perfect supercell falls by 0.49 eV in PBEsol, so at the search's rough settings the crystal itself isn't stable.", "These further numbers aren't settled. A state at a charge of 0 isn't counted, since the whole cell rearranged. r²SCAN has only that state, and so no level. The formation energy in mid-gap is then 1.15 eV, under the conditions of growth that favour the defect most."]}, "run_times": {"this_property": ["Our DFT code, r²SCAN single point (12 atoms, 60 k-points): 11 s on 4 vCPUs (Intel Xeon).", "Our DFT code, HSE06 single point with band energies (12 atoms, 90 k-points, bands at 1 k-point): 91 s on 16 vCPUs (AMD EPYC).", "Our DFT code, r²SCAN single point with band energies (12 atoms, 180 k-points, bands at 4 k-points): 20 s on 4 vCPUs (Intel Xeon).", "Our DFT code, r²SCAN DFPT permittivity and Born charges with their ground state (12 atoms, 64 k-points): 3.2 min on 16 vCPUs (AMD EPYC).", "Our DFT code, r²SCAN DFPT Γ-point phonons with their ground state (12 atoms, 64 k-points): 15 min on 16 vCPUs (AMD EPYC).", "pydefect, finite-size charge corrections: 2 s on 4 vCPUs (Intel Xeon).", "Its runs, timed or not, include those on the perfect crystal, and any on an element, but not those behind its hull of competing phases."]}}